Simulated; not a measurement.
{"formula": "Cu3TaTe4", "space_group": "P-43m", "property": "point defect", "of": {"defect": "Te vacancy"}, "method": {"name": "r²SCAN+rVV10 supercell at one k-point, searched from several starting structures in PBEsol, corrected for its size, and set against HSE06's band edges", "program": "VASP 6.6.1, with our DFT code for the band edges and the permittivity, and pydefect 0.10.1 for the correction", "known_error": "Seven anion vacancies' levels were 0.6 eV from measured ones on average; formation energies were 0.5 eV off for Schottky and Frenkel pairs, nearly all in halides, and a like calculation of neutral oxygen vacancies was 0.8 eV off."}, "notes": ["Charges from +2 to −2 were calculated, in a supercell of 48 atoms whose images lie 10.2 Å apart. There, at one mean-value k-point, away from Γ, VASP relaxed eleven defect structures with PBEsol, and then, with r²SCAN+rVV10, the best at each charge that the defect held. A relaxation stops, often at its first step in the second functional, once it is predicted to gain under 4 meV more in the first or 8 meV in the second, and that gain is counted. One that runs out of steps may have up to 50 meV left. The size correction (after Kumagai and Oba) uses a static permittivity of 9.2.", "The remaining notes are on the crystal's structure and ground state.", "r²SCAN+rVV10 puts Cu's and Ag's filled d levels too high, so such a compound's gap is typically 0.6 to 1.1 eV too narrow, and can close."], "structure": {"cell": {"a": 5.903}, "sites": [["Cu", "3c", 0, 0.5, 0.5], ["Ta", "1b", 0.5, 0.5, 0.5], ["Te", "4e", 0.2409, 0.2409, 0.2409]], "relaxed_in": "r²SCAN+rVV10", "starting_structure": "a calculated one from the Materials Project"}, "values": {"host_band_gap_eV": 1.72, "stable_charges": [1, 0, -1], "transition_levels": [{"charges": "+1/0", "above_valence_band_eV": 0.48, "below_conduction_band_eV": 1.23}, {"charges": "0/-1", "above_valence_band_eV": 1.42, "below_conduction_band_eV": 0.3}], "formation_energy_with_fermi_level_at_valence_band_top_eV": {"+2": 3.06, "+1": 2.77, "0": 3.26, "-1": 4.67, "-2": 6.6}, "formation_energy_with_fermi_level_in_mid_gap_eV": 3.26, "growth_for_these_energies": {"favours_the_defect": "most", "chemical_potentials_from_elements_at_0_K_eV": {"Te": -0.53}, "in_equilibrium_with": ["elemental Cu", "solid Ta₂Te₃ from the Materials Project"]}, "opposite_growth": {"chemical_potentials_from_elements_at_0_K_eV": {"Te": 0.0}, "in_equilibrium_with": ["elemental Te"], "adds_to_formation_energy_eV": 0.53}, "unpaired_electrons": {"+1": 1, "0": 0, "-1": 1}, "capture_of_a_carrier": {"charge_before": 1, "captures": "electron", "zero_phonon_line_eV": 1.23, "relaxation_energy_eV": 0.45, "mean_phonon_energy_meV": 7, "huang_rhys_factor": 63.5, "classical_barrier_to_nonradiative_capture_eV": 0.34, "emission_peak_if_radiative_eV": 0.78, "emission_width_at_300_K_eV": 0.36}}, "ground_state": {"method": "r²SCAN+rVV10", "program": "our DFT code", "energy_above_hull_meV_per_atom": 0, "magnetic_order": "none"}, "notes_on_the_results": {"notes": ["Aligned by the mean electrostatic potential, HSE06's valence-band top lies 0.35 eV below r²SCAN+rVV10's, and its conduction-band bottom 0.12 eV above r²SCAN+rVV10's, whose gap is 1.25 eV with the supercell's settings. These values leave out spin–orbit coupling, which narrows the ground state's gap by 0.09 eV. Unless it is said below, a deep level stays put while those edges move, so its depth changes by that edge's shift.", "At a charge of +1, with one unpaired electron and 79% of the atoms' spin on one Ta, its 3 nearest Cu (at first 2.59 Å away) move about 0.2 Å outwards, and its nearest Ta (at first 2.65 Å away) moves about 0.05 Å outwards. At a charge of 0, its 3 nearest Cu (at first 2.59 Å away) move by 0.3 to 0.5 Å inwards, and its nearest Ta (at first 2.65 Å away) moves about 0.1 Å outwards. At a charge of −1, with one unpaired electron and 44% of the atoms' spin on one Ta, its 3 nearest Cu (at first 2.59 Å away) move by 0.2 to 0.7 Å inwards, and its nearest Ta (at first 2.65 Å away) moves about 0.05 Å outwards.", "At a charge of +1 the defect can capture an electron from the conduction-band bottom, which frees 1.23 eV. The atoms then move, by 10.1 amu^½ Å in mass-weighted distance, and give 0.45 eV to phonons, so the emission peaks at 0.78 eV. By the forces that set off that motion, the phonons' mean energy is 7 meV, and so the Huang–Rhys factor is 64. That makes the band 0.13 eV wide at half its height in the cold, and 0.36 eV at 300 K. The two states' parabolas cross 0.34 eV up, which is the classical barrier to capture without light. Any error in HSE06's gap passes into these energies. Stiff modes rule the phonons' mean energy, so the Huang–Rhys factor is a lower bound. In our tests in GaN, this method's emission peaks were 0.15 to 0.9 eV too low."]}, "run_times": {"this_property": ["Our DFT code, r²SCAN single point, 2 runs (8 atoms): 6 s (54 k-points) and 14 s (256 k-points) on 4 vCPUs.", "Our DFT code, r²SCAN single point with band energies, 3 runs (8 atoms): from 7 s (5×5×5 k-mesh, bands at 4 k-points) to 19 s (54 k-points, bands at 29 k-points) on 4 vCPUs, summing to 38 s.", "Our DFT code, HSE06 single point with band energies (8 atoms, 5×5×5 k-mesh, bands at 6 k-points): 1.9 min on 16 vCPUs (Intel Xeon).", "Our DFT code, r²SCAN DFPT Γ-point phonons, permittivity and Born charges with their ground state (8 atoms, 5×5×5 k-mesh, further k-points of its own for the field's response): 22 s on 16 vCPUs (AMD EPYC).", "pydefect, finite-size charge corrections, 14 runs: 2 to 3 s each on 4 vCPUs, summing to 33 s.", "Its runs, timed or not, include those on the perfect crystal, and any on an element, but not those behind its hull of competing phases."]}}